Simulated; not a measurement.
{"formula": "MgHg2S3", "space_group": "Imm2", "property": "piezoelectric response", "method": {"name": "r²SCAN+rVV10, from the Berry phases and stresses of strained cells, the Born charges and the vibrations at Γ, at 0 K, with the response to a field in r²SCAN", "program": "dft", "known_error": "In our tests of r²SCAN on three crystals like wurtzite, d₃₃ was 2 to 20% from the measured one, and a soft crystal's coefficients, or those whose electrons' and atoms' parts largely cancel, can be much further off."}, "notes": ["The coefficients are the independent ones of one domain, in Voigt's notation, with x along a and y in the plane of a and b. e is for a held strain, and d for a free crystal.", "The values leave out spin–orbit coupling.", "The remaining notes are on the crystal's structure and ground state.", "Without spin–orbit coupling, a narrow gap in r²SCAN+rVV10 of a compound of Sb, Te, Hg or Tl can be too wide as well as too narrow."], "structure": {"cell": {"a": 4.125, "b": 12.313, "c": 5.781}, "sites": [["Mg", "2a", 0, 0, 0], ["Hg", "4d", 0, 0.3348, 0.0057], ["S", "2b", 0, 0.5, 0.2739], ["S", "4d", 0, 0.161, 0.2455]], "relaxed_in": "r²SCAN+rVV10", "starting_structure": "a calculated one from the Alexandria database"}, "values": {"largest_longitudinal_e_C_per_m2": 0.66, "largest_longitudinal_d_pC_per_N": 14.5, "largest_shear_d_pC_per_N": 25.6, "size_of_hydrostatic_d_pC_per_N": 0.3, "largest_longitudinal_g_mV_m_per_N": 107, "largest_thickness_coupling_k2_percent": 3.6, "largest_shear_thickness_coupling_k2_percent": 10.0, "largest_clamped_film_e31f_C_per_m2": 0.7, "largest_harvesting_figure_GPa": 3.7, "e_C_per_m2": {"e15": -0.59, "e24": 0.55, "e31": -0.58, "e32": 0.52, "e33": 0.06}, "d_pC_per_N": {"d15": -25.6, "d24": 24.0, "d31": -14.1, "d32": 9.7, "d33": 4.7}, "elastic_constants_GPa": {"C11": 88.6, "C12": 41.7, "C13": 56.7, "C22": 87.2, "C23": 54.8, "C33": 70.6, "C44": 23.0, "C55": 22.9, "C66": 8.5}}, "ground_state": {"method": "r²SCAN+rVV10", "program": "dft", "energy_above_hull_meV_per_atom": 54, "magnetic_order": "none"}, "notes_on_the_results": {"notes": ["The longitudinal e is largest in size along (x, y, z) = (0.82, 0.00, 0.57), at −0.66 C/m². Of that, +0.85 comes from the electrons with the atoms held, and −1.51 from the atoms' shifts.", "A plate's most nearly longitudinal thickness vibration has a coupling k² of up to 3.6%, with the plate's normal along (x, y, z) = (0.00, 0.80, 0.60). Along it, the static permittivity with the cell held is 13.3, and the stiffness against stretching is 91 GPa. A shear thickness vibration's k² is up to 10.0%, with the normal along b. Its motion is along (x, y, z) = (0.00, 0.00, 1.00), with an e of 0.55 C/m² in size and a stiffness at zero field of 23.0 GPa. The static permittivity along that normal is 13.4.", "In a film that its substrate holds in the plane, the transverse coefficient e₃₁,f, which is the charge on its faces for a stretch in the plane, is up to 0.70 C/m² in size, with the film's normal along (x, y, z) = (0.81, 0.00, 0.59). With that normal, e₃₁,f is +0.70 C/m² for a stretch along (x, y, z) = (−0.59, 0.00, 0.81), against +0.62 for one across that. Of the +0.70, −0.86 comes from the electrons with the atoms held, and +1.56 from the atoms' shifts, to which the vibration at 203 cm⁻¹ (88% S, by kinetic energy) gives +0.79. The harvesting figure e₃₁,f²/ε is up to 3.7 GPa, with the normal along (x, y, z) = (0.00, 0.81, 0.59), where e₃₁,f is 0.68 C/m² in size and the film's relative permittivity is 13.8.", "In size, the largest longitudinal d is 14.5 pC/N, along (x, y, z) = (0.84, 0.00, 0.54). The largest voltage coefficient g of a plate with electrodes on its faces, which is d over the free crystal's permittivity, both along its normal, is 107 mV m/N, along (x, y, z) = (0.00, 0.78, 0.63). The largest shear coefficient of any cut is 25.6 pC/N in size, with the field along a, and the shear in a plane that contains the field. The hydrostatic coefficient, which is the polarisation that an equal pressure on all sides gives, is 0.3 pC/N in size. For a field along the polar axis, in whichever sense gives the larger result, the least of the three principal strain coefficients is −9.7 pC/N."]}, "run_times": {"this_property": ["r²SCAN+rVV10 finite-difference Γ-point phonons with their ground state (6 atoms, 144 k-points): 34 s on 16 vCPUs (AMD EPYC).", "r²SCAN DFPT permittivity and Born charges with their ground state (6 atoms, 144 k-points, 972-point k-mesh for the density and further k-points of its own for the field's response): 2.5 min on 4 vCPUs (Intel Xeon 6975P-C).", "r²SCAN+rVV10 single point with Berry-phase polarisation, 7 runs (6 atoms, 11×11×11 k-mesh): 31 to 48 s each on 16 vCPUs (AMD EPYC), summing to 4.8 min.", "Together these used 95 vCPU-minutes."]}}